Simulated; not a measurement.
{"formula": "AgGaTe2", "space_group": "I-42d", "property": "self-trapping of a carrier as a small polaron", "of": {"carrier": "electron"}, "method": {"name": "r²SCAN+rVV10 supercell at one k-point, searched from several distortions in PBEsol, with the carrier's self-interaction avoided by taking its energy from an orbital of the distorted, neutral cell and its forces from a run with a twentieth of it, and corrected for the cell's size", "program": "VASP 6.6.1, with our DFT code for the permittivities, and pydefect 0.10.1 for the correction", "known_error": "In 34 cases in oxides and halides, of which only three were free holes, it agreed with measurement on whether a carrier traps itself."}, "notes": ["A starting distortion around a single atom was calculated for Ga, and for no other element.", "The values leave out spin–orbit coupling.", "The remaining notes are on the crystal's structure and ground state.", "r²SCAN+rVV10 puts Cu's and Ag's filled d levels too high, so such a compound's gap is typically 0.6 to 1.1 eV too narrow, and can close.", "With spin–orbit coupling a gap in r²SCAN+rVV10 is usually too narrow, so it needn't be nearer the real one than the gap without."], "caution": "The crystal's structure or ground state is in some doubt; see the notes after the results.", "structure": {"cell": {"a": 6.327, "c": 12.049}, "sites": [["Ag", "4a", 0, 0, 0], ["Ga", "4b", 0, 0, 0.5], ["Te", "8d", 0.2685, 0.25, 0.125]], "relaxed_in": "r²SCAN+rVV10", "starting_structure": "a measured one from the Crystallography Open Database"}, "values": {"trapping_energy_eV": 0.0}, "ground_state": {"method": "r²SCAN+rVV10", "program": "our DFT code", "energy_above_hull_meV_per_atom": 0, "magnetic_order": "none"}, "notes_on_the_results": {"notes": ["The supercell has 48 atoms, and its images lie 11.7 Å apart. In that cell, at one mean-value k-point, away from Γ, VASP relaxed one starting distortion with PBEsol, in which it never bound the electron, and then that one with r²SCAN+rVV10. In r²SCAN+rVV10, at that k-point, the undistorted cell's lowest empty orbital is 52% on Te, 35% on Ga and 13% on Ag, counting only what lies within spheres about the atoms, which would miss much of it if it is s-like.", "No self-trapped electron was found. Held on a single Ga (one with 4 Te neighbours), it costs 0.72 eV more than a free electron at the conduction-band bottom, and is on the verge of spreading out. So the trapping energy is given as 0. A large polaron, wider than the cell, isn't ruled out.", "The remaining notes are on the crystal's structure and ground state.", "Learned potentials relaxed some other structures of this formula and put them higher, and DFT didn't calculate them, so one may still be lower."]}, "run_times": {"this_property": ["Our DFT code, r²SCAN single point, 2 runs (8 atoms): 6 s (36 k-points) and 11 s (147 k-points) on 4 vCPUs (AMD EPYC).", "Our DFT code, r²SCAN single point with band energies, 2 runs (8 atoms, 5×5×5 k-mesh): 11 s (bands at 3 k-points) and 21 s (bands at 61 k-points) on 4 vCPUs (AMD EPYC).", "Our DFT code, r²SCAN DFPT Γ-point phonons, permittivity and Born charges with their ground state (8 atoms, 147 k-points, further k-points of its own for the field's response): 2.3 min on 16 vCPUs (AMD EPYC).", "pydefect, finite-size charge corrections, 2 runs: 2 to 3 s each on 4 vCPUs (Intel Xeon)."]}}